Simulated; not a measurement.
{"formula": "HgCdS2", "space_group": "Pmn2_1", "property": "relaxed structure and formation energy", "method": {"name": "r²SCAN+rVV10", "program": "dft", "known_error": "On compounds with a large volume per atom in our tests, it missed measured formation enthalpies by 0.06 eV per atom and volumes by 1.7% on average. Its competing phases and elements may have used one too. Put on one zero, their energies agreed within 0.13 meV per atom in nine of ten, but about one magnetic run in fifty ended in another state."}, "notes": ["A learned potential took the relaxation's first steps, and DFT finished it. No distortion of lower symmetry was looked for, except any that an order of spins or orbitals brings, so the crystal may be unstable against one.", "The values with spin–orbit coupling rest on a further run, with no atom moved. All the others leave it out.", "The hull is built from a list of measured and predicted phases of these elements, in the same method. Most of those were relaxed by a learned potential and then loosely by DFT, which in a few left the potential's cell as it was.", "A label such as S1 counts that element's sites, in the structure's order.", "The formation energy is relative to solid Hg, hcp Cd and orthorhombic S₈.", "Without spin–orbit coupling, a narrow gap in r²SCAN+rVV10 of a compound of Sb, Te, Hg or Tl can be too wide as well as too narrow."], "caution": "Some of these results are doubtful; see the notes after them.", "structure": {"cell": {"a": 4.162, "b": 7.18, "c": 6.78}, "sites": [["Hg", "2a", 0, 0.0849, 0], ["Cd", "2a", 0, 0.4174, 0.4981], ["S", "2a", 0, 0.0846, 0.6222], ["S", "2a", 0, 0.4207, 0.1242]], "relaxed_in": "r²SCAN+rVV10", "before_relaxation": {"source": "a calculated one from the Alexandria database", "space_group": "Pmn2_1", "cell": {"a": 4.221, "b": 7.296, "c": 6.882}, "sites": [["Hg", "2a", 0, 0.085, 0], ["Cd", "2a", 0, 0.4177, 0.4977], ["S", "2a", 0, 0.0856, 0.6219], ["S", "2a", 0, 0.4206, 0.1238]]}}, "values": {"formation_energy_eV_per_atom": -0.489, "energy_above_hull_meV_per_atom": 25, "cohesive_energy_eV_per_atom": 2.55, "band_gap_eV": 0.62, "gap_is_direct": true, "least_direct_gap_eV": 0.62, "density_g_per_cm3": 6.18, "volume_Å3_per_atom": 25.32, "magnetic_order": "none", "formation_energy_with_spin_orbit_eV_per_atom": -0.494, "band_gap_with_spin_orbit_eV": 0.6, "least_direct_gap_with_spin_orbit_eV": 0.6, "dimensions_of_bonding": 3, "is_polar": true, "nearest_neighbours_Å": {"Cd–S": 2.53, "Hg–S": 2.55}, "neighbours": {"Hg": "4 S (3 at 2.55 and 1 at 2.56 Å) [HgS₄ tetrahedron]", "Cd": "4 S (3 at 2.53 and 1 at 2.54 Å) [CdS₄ tetrahedron]", "S1": "1 Cd at 2.53 Å and 3 Hg (2 at 2.55 and 1 at 2.56 Å)", "S2": "3 Cd (2 at 2.53 and 1 at 2.54 Å) and 1 Hg at 2.55 Å"}, "lowest_mixture_of_other_formulas": [{"formula": "CdS", "space_group": "P6_3mc", "share_of_atoms": 0.5, "formation_energy_eV_per_atom": -0.786, "structure_is_from": "the Materials Project"}, {"formula": "HgS", "space_group": "P3_221", "share_of_atoms": 0.5, "formation_energy_eV_per_atom": -0.242, "structure_is_from": "the Materials Project"}], "energy_above_that_mixture_meV_per_atom": 25}, "notes_on_the_results": {"notes": ["With a gap as narrow as this crystal's, r²SCAN+rVV10 can put the wrong valley lowest, as it does in Ge.", "Through its 4 S, Hg shares corners with 6 Hg (Hg–S–Hg 109°) and 6 Cd. Through its 4 S, Cd shares corners with 6 Hg and 6 Cd (Cd–S–Cd 110 to 111°).", "Another structure of this formula, one built by analogy in space group P-4m2, lies 1 meV per atom above the crystal, which counts as a tie, and has nearly the same volume.", "No moments survive from a start with parallel spins.", "The band gap is direct, at Γ."]}, "run_times": {"relaxation_and_ground_state": ["The learned potential PET-MAD, first guess at the structure, which DFT may not use (8 atoms): 10 s on 4 vCPUs (Intel Xeon).", "r²SCAN+rVV10 single point, 4 runs (8 atoms): from 10 s (48 k-points, spin-polarised) to 19 s (180 k-points) on 4 vCPUs (AMD EPYC), summing to 55 s.", "r²SCAN+rVV10 relaxation (8 atoms, 90 k-points, 5 steps): 20 s on 4 vCPUs (AMD EPYC).", "r²SCAN+rVV10 single point with band energies (8 atoms, 128 k-points, bands at 142 k-points): 13 s on 16 vCPUs (AMD EPYC).", "r²SCAN+rVV10 single point with band energies (8 atoms, 128 k-points, bands at 4 k-points): 16 s on 4 vCPUs (AMD EPYC).", "r²SCAN+rVV10+SOC single point with band energies (8 atoms, 60 k-points, bands at 11 k-points): 12 s on 16 vCPUs (AMD EPYC).", "Together these used 13 vCPU-minutes."]}}